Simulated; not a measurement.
{"formula": "KBH4", "space_group": "P4_2/nmc", "property": "point defect", "of": {"defect": "Ca on K's site"}, "method": {"name": "HSE06 supercell at one k-point, with the atoms held where r²SCAN left them after a search in PBEsol, and corrected for its size", "program": "VASP 6.6.1, with our DFT code for the band gap and the permittivities, and pydefect 0.10.1 for the correction"}, "notes": ["Charges from +1 to −3 were calculated, in a supercell of 96 atoms whose images lie 11.4 Å apart. There, at one mean-value k-point, away from Γ, VASP relaxed 21 defect structures with PBEsol, and then, with r²SCAN, the best at each charge that the defect held. A relaxation stops, often at its first step in the second functional, once it is predicted to gain under 4 meV more in the first or 8 meV in the second, and that gain is counted. One that runs out of steps may have up to 50 meV left. The size correction (after Kumagai and Oba) uses a static permittivity of 4.2 to 4.6 by axis.", "Only the nearest neighbours are listed, so longer bonds may be left out.", "The remaining notes are on the crystal's structure and ground state.", "The gap in r²SCAN is typically 20 to 30% too narrow, by our tests."], "caution": "Some of these results are doubtful; see the notes after them.", "structure": {"origin_choice": 2, "cell": {"a": 4.676, "c": 6.555}, "sites": [["K", "2a", 0.75, 0.25, 0.75], ["B", "2b", 0.75, 0.25, 0.25], ["H", "8g", 0.25, 0.5362, 0.6423]], "relaxed_in": "r²SCAN", "starting_structure": "a measured one, of the deuterated compound, from the Crystallography Open Database"}, "values": {"host_band_gap_eV": 7.4, "stable_charges": [1, 0], "further_charges_may_be_stable": true, "transition_levels": [{"charges": "+1/0", "above_valence_band_eV": 6.74, "below_conduction_band_eV": 0.66}]}, "ground_state": {"method": "r²SCAN", "program": "our DFT code", "energy_above_hull_meV_per_atom": 0, "magnetic_order": "none"}, "notes_on_the_results": {"notes": ["VASP then ran HSE06 on two of the defect's structures and on the perfect cell, with the atoms held. Those are the states that were stable in r²SCAN or might become so, and the hybrid hasn't tested any other charge. The valence-band top is the perfect cell's highest level, moved by r²SCAN's step from its k-point to the true top, and the gap of 7.4 eV is HSE06's by our DFT code.", "As the Fermi level rises through the gap, the defect's charge goes from +1 to 0. (+1/0) lies 6.74 eV above the valence-band top and 0.66 eV below the conduction-band bottom. No negative state was found to be stable in the gap (but no starting structure put a second electron into the first one's distortion).", "Counting from the valence-band top, the study from r²SCAN's energies, in the same gap, has (+1/0) at 5.84 eV. That study's energy at a charge of 0 isn't plain r²SCAN's, whose self-interaction tends to spread a carrier. The trapped electron's energy is taken from its orbital, as calculated in the same structure without that carrier.", "At a charge of +1, it has 12 H at 2.43 to 2.51 Å and 6 B at 2.93 to 3.01 Å, where K had 12 H at 2.76 to 2.79 Å and 6 B at 3.28 to 3.31 Å. At a charge of 0, with one unpaired electron and 53% of the atoms' spin on one Ca, it has 12 H at 2.51 to 2.63 Å and 6 B at 3.01 to 3.14 Å, where K had 12 H at 2.76 to 2.79 Å and 6 B at 3.28 to 3.31 Å.", "With self-interaction taken out, the study in r²SCAN traps an electron 1.56 eV from the conduction-band bottom, at a charge of 0. Methods can differ by half an eV or more on such a carrier, even on one structure.", "At a charge of −1 the extra electrons spread widely from each of the search's usual starting structures that settled in PBEsol, whose conduction band lies too low. So four distorted starting structures were relaxed again at a k-point where that band lies 0.42 eV higher. None gave a settled structure with those electrons localised in the gap. A DX centre isn't ruled out.", "HSE06 often makes so wide a gap too narrow, by a few tenths of an eV or, in the widest, by over 2 eV, so levels may lie further from one edge or both than is given, and one just inside the true gap may be missed."], "on_the_method": {"known_error": "Twenty donors' levels were 0.13 eV from measured ones on average, but the eight deeper than 0.1 eV were 0.3 off and the worst 1.2."}}, "run_times": {"this_property": ["Our DFT code, r²SCAN single point (12 atoms, 64 k-points): 6 s on 4 vCPUs (AMD EPYC).", "Our DFT code, HSE06 single point with band energies (12 atoms, 32 k-points, bands at 2 k-points): 12 s on 16 vCPUs (AMD EPYC).", "Our DFT code, r²SCAN single point with band energies (12 atoms, 180 k-points, bands at 4 k-points): 8 s on 4 vCPUs (AMD EPYC).", "Our DFT code, r²SCAN DFPT Γ-point phonons, permittivity and Born charges with their ground state (12 atoms, 64 k-points, further k-points of its own for the field's response): 12 s on 16 vCPUs (AMD EPYC).", "pydefect, finite-size charge corrections, 30 runs: 2 to 4 s each on 4 vCPUs, summing to 76 s.", "Its runs, timed or not, include those on the perfect crystal, and the semilocal search for the defect's structures."]}}